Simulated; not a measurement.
{"formula": "Na2AuSn3", "space_group": "P6_3/mmc", "property": "Mössbauer parameters", "of": {"nucleus": "119Sn"}, "method": {"name": "r²SCAN", "program": "dft", "known_error": "In our tests its isomer shifts missed 27 measured ones by 0.12 mm/s on average, and its splittings were typically a quarter off, and too large for tin(II)."}, "notes": ["The parameters are for atoms at rest. Velocities are for the γ ray of 23.87 keV. The splitting has the sign of eQVzz, for the excited level's tabulated quadrupole moment Q of −132 mb (Stone, IAEA, INDC(NDS)-0833, 2021).", "The isomer shift is against CaSnO₃ or SnO₂, from the density at the nucleus by a straight line that is fitted to the measured shifts of 27 sites. How well it ranks similar crystals hasn't been tested.", "Spin–orbit coupling is left out, which can move the gradients at and beside Au and Sn. In our tests it moved some heavy elements' by next to nothing, and Bi's in Bi₂Se₃ by over half."], "values": {"sites": {"Sn": {"isomer_shift_mm_per_s": 2.12, "quadrupole_splitting_mm_per_s": 0.82, "Vzz_1e21_V_per_m2": -9.95, "asymmetry": 0.02, "Vzz_axis": "at 20° to its shortest bond (to Au)"}}}, "structure": {"cell": {"a": 9.669, "c": 7.579}, "sites": [["Na", "2b", 0, 0, 0.25], ["Na", "6h", 0.4677, 0.9354, 0.25], ["Au", "4f", "1/3", "2/3", 0.537], ["Sn", "12k", 0.1711, 0.3422, 0.5542]], "relaxed_in": "r²SCAN", "starting_structure": "a calculated one from the Materials Project"}, "ground_state": {"method": "r²SCAN", "program": "dft", "energy_above_hull_meV_per_atom": 0, "magnetic_order": "none"}, "notes_on_the_results": {"notes": ["By Löwdin's projections, Sn's valence shell holds 1.52 s and 2.96 p electrons, of which the p orbital along the axis of Vzz holds 1.14 electrons, and the two across it 0.91 each on average. These counts move charge from anions to cations, so they compare only between sites with like neighbours, and to about 0.03 electron. In our tests such counts followed large changes of a gradient, but not always those of about 10%. In a few test crystals an s electron was worth about +3.6 mm/s of shift, and a p electron −0.4."]}, "run_times": {"this_property": ["r²SCAN single point with electric field gradients, 2 runs (24 atoms): 15 s (175 k-points) and 21 s (441 k-points) on 16 vCPUs (AMD EPYC).", "r²SCAN single point (24 atoms, 175 k-points): 36 s on 16 vCPUs (AMD EPYC).", "Together these used 19 vCPU-minutes."]}}